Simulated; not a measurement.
{"formula": "Pd6Cu2Al", "space_group": "Fmmm", "property": "orbital make-up of the electronic states", "method": {"name": "r²SCAN, with Löwdin's projections of the states", "program": "our DFT code", "known_error": "In our tests on 61 crystals, our DFT code and VASP agreed within 0.05 eV on a centre and 1 point on a share nine times in ten, but another choice of orbitals often changes a share by 10 to 60% of itself, and typically moves a centre by 0.1 eV, or by 0.3 for an early metal's d and 0.7 for a metal's p."}, "notes": ["Our DFT code projects the states on free atoms' orbitals, made orthogonal by Löwdin's method, and our own script averages over energy, so counts and shares are approximate.", "A shell's centre is the mean energy of the middle 80% of its filled states, over all its element's atoms, and its marks are the means around their 10% and 90% points. Its count includes its share of the bonds, so a formally empty shell has one too.", "Energies are from the Fermi level, and states are counted down to −12 eV, or −17 for Al 3p. A shell may have gaps between its marks, so its centre is a mean and needn't be a level. Weight in a distant band can pull a mark far out, and the centre too.", "Densities of states are of both spins, and are converged to about 5%, except beside narrow peaks and in dips. Those at the Fermi level are averaged over about 0.1 eV, so beside a steep edge they take in its tail.", "The rest of the states lies in shells that aren't named, such as most elements' outer s, or in no orbital, as between the atoms. Most metals' empty p shells aren't projected on, so their neighbours' counts and shares take in part of that weight."], "structure": {"cell": {"a": 4.039, "b": 10.328, "c": 12.026}, "sites": [["Pd", "8h", 0, 0.3482, 0], ["Pd", "16m", 0, 0.1569, 0.1643], ["Cu", "8i", 0, 0, 0.3282], ["Al", "4a", 0, 0, 0]], "relaxed_in": "r²SCAN", "starting_structure": "a calculated one from the Alexandria database"}, "values": {"filled_shells": {"Pd 4d": {"electrons_per_atom": 9.4, "centre_eV": -2.63, "lower_mark_eV": -4.6, "upper_mark_eV": -0.7}, "Cu 3d": {"electrons_per_atom": 9.7, "centre_eV": -2.2, "lower_mark_eV": -3.9, "upper_mark_eV": -0.9}, "Al 3p": {"electrons_per_atom": 2.0, "centre_eV": -4.08, "lower_mark_eV": -5.9, "upper_mark_eV": -1.3}}, "states_at_the_fermi_level_per_eV_per_atom": 0.39, "mean_states_per_eV_per_atom_in_ranges_from_the_fermi_level": {"−1.5 to 0 eV": 1.69, "−0.3 to 0 eV": 0.81, "0 to 0.3 eV": 0.31, "0 to 1.5 eV": 0.28}, "shares_at_the_fermi_level_percent": {"Pd 4d": 61, "Cu 3d": 11, "Al 3p": 5, "the rest": 23}, "states_at_the_fermi_level_per_eV_per_atom_of_its_element": {"Pd 4d": 0.36, "Cu 3d": 0.19, "Al 3p": 0.19}}, "ground_state": {"method": "r²SCAN", "program": "our DFT code", "energy_above_hull_meV_per_atom": 0, "magnetic_order": "none"}, "notes_on_the_results": {"notes": ["Within 1.5 eV of the Fermi level the density of states, per eV and atom and averaged over about 0.1 eV, is highest (2.54) at −1.20 eV. Within 1.5 eV of the Fermi level it is lowest (0.25) at +0.90 eV."]}, "run_times": {"this_property": ["Our DFT code, r²SCAN single point with density of states (9 atoms, 10×10×10 k-mesh, 18×18×18 k-mesh for the density of states): 48 s on 16 vCPUs (AMD EPYC)."]}}